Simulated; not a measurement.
{"formula": "Cs3Bi2Br9", "space_group": "P-3m1", "property": "point defect", "of": {"defect": "interstitial H"}, "method": {"name": "DD-RSH-CAM supercell at one k-point, with the atoms held where r²SCAN+rVV10 left them after a search in PBEsol, and corrected for its size", "program": "VASP 6.6.1, with our DFT code for the band gap and the permittivities, and pydefect 0.10.1 for the correction", "known_error": "Hydrogen's levels were 0.13 eV from measured ones on average in eight semiconductors, though in wide gaps it came out deep where a shallow state is also seen."}, "notes": ["Charges from +1 to −1 were calculated, in a supercell of 56 atoms whose images lie 9.8 Å apart. There, at one mean-value k-point, away from Γ, VASP relaxed twelve defect structures with PBEsol, and then, with r²SCAN+rVV10, the best at each charge that the defect held. A relaxation stops, often at its first step in the second functional, once it is predicted to gain under 4 meV more in the first or 8 meV in the second, and that gain is counted. One that runs out of steps may have up to 50 meV left. The size correction (after Kumagai and Oba) uses a static permittivity taken as 9.5 to 9.7 by axis. In our DFT code's perturbation theory with r²SCAN a polar vibration is too near zero in frequency to fix the permittivity, and that vibration is taken as real and very soft.", "VASP then ran DD-RSH-CAM on four of the defect's structures and on the perfect cell, with the atoms held. Those are the states that were stable in r²SCAN or might become so, and the hybrid hasn't tested any other charge. The valence-band top is the perfect cell's highest level, moved by r²SCAN's step from its k-point to the true top, and the gap of 4.0 eV is DD-RSH-CAM's by our DFT code. These values leave out spin–orbit coupling, which narrows the ground state's gap by 0.85 eV. DD-RSH-CAM's share of exact exchange falls from 100% at short range to 26% at long range, which is the inverse of the crystal's electronic permittivity, and is half way between at 0.4 Å.", "The exact exchange is cut off at 8.0 Å, the radius of a sphere of the supercell's volume, but the nearest images lie only 9.8 Å apart. A bond's or an ion's electrons spread over an Å or two, so they partly exchange with their own copies, which lowers the valence band, and can put a level in DD-RSH-CAM too high in the gap by perhaps 0.2 eV.", "Only its likeliest places were calculated, so a lower one may have been missed.", "The remaining notes are on the crystal's structure and ground state.", "Without spin–orbit coupling, the gap in r²SCAN+rVV10 of a compound of Pb, Bi or Po can be far wider than the real one, as it is in PbTe and Bi₂Te₃.", "With spin–orbit coupling a gap in r²SCAN+rVV10 is usually too narrow, so it needn't be nearer the real one than the gap without."], "caution": "Some of these results are doubtful; see the notes after them.", "values": {"stable_charges": null, "transition_levels": null}, "structure": {"cell": {"a": 7.896, "c": 9.798}, "sites": [["Cs", "1a", 0, 0, 0], ["Cs", "2d", "1/3", "2/3", 0.336], ["Bi", "2d", "1/3", "2/3", 0.8068], ["Br", "3e", 0.5, 0, 0], ["Br", "6i", 0.1638, 0.8362, 0.6593]], "relaxed_in": "r²SCAN+rVV10", "starting_structure": "a measured one from the Crystallography Open Database"}, "ground_state": {"method": "r²SCAN+rVV10", "program": "our DFT code", "energy_above_hull_meV_per_atom": 0, "magnetic_order": "none"}, "notes_on_the_results": {"notes": ["Its levels in DD-RSH-CAM aren't settled, since the exact exchange reaches too far for a supercell of this shape.", "Counting from the valence-band top, the study from r²SCAN+rVV10's energies, in HSE06's gap of 3.1 eV, has (+1/−1) at 1.79 eV. That puts (+1/−1) 1.34 eV below HSE06's conduction-band bottom.", "These further numbers aren't settled. By DD-RSH-CAM's own states, at +1, 0 and −1, (+1/−1) lies 1.61 eV below the conduction-band bottom, and the metastable (+1/0) lies 1.30 eV below the conduction-band bottom.", "Another form of this crystal is 4 meV per atom lower, so this one may be unstable to a distortion that this supercell can't hold."]}, "run_times": {"this_property": ["Our DFT code, r²SCAN DFPT permittivity and Born charges with their ground state (14 atoms, 36 k-points, further k-points of its own for the field's response): 15 s on 16 vCPUs (AMD EPYC).", "Our DFT code, RPA@r²SCAN dielectric matrix at one q-point with its ground state (14 atoms, 1 k-point, 2,207 empty bands, 100 eV screening cutoff): 48 s on 16 vCPUs (AMD EPYC).", "Our DFT code, DD-RSH-CAM single point (14 atoms, 18 k-points): 1.7 min on 16 vCPUs (AMD EPYC).", "Our DFT code, DD-RSH-CAM's screened stand-in single point with band energies (14 atoms, 18 k-points, bands at 2 k-points): 1.9 min on 16 vCPUs (Intel Xeon).", "Our DFT code, r²SCAN single point, 2 runs (14 atoms): 8 s (18 k-points) and 23 s (100 k-points) on 4 vCPUs (AMD EPYC).", "Our DFT code, r²SCAN single point with band energies (14 atoms, 18 k-points, bands at 45 k-points): 11 s on 16 vCPUs (AMD EPYC).", "Our DFT code, r²SCAN single point with band energies (14 atoms, 18 k-points, bands at 15 k-points): 18 s on 4 vCPUs (AMD EPYC).", "Our DFT code, HSE06 single point with band energies (14 atoms, 18 k-points, bands at 2 k-points): 85 s on 16 vCPUs (Intel Xeon).", "Our DFT code, r²SCAN single point with band energies (14 atoms, 36 k-points, bands at 4 k-points): 14 s on 4 vCPUs (Intel Xeon).", "Our DFT code, r²SCAN DFPT Γ-point phonons, permittivity and Born charges with their ground state (14 atoms, 36 k-points, further k-points of its own for the field's response): 56 s on 16 vCPUs (Intel Xeon).", "pydefect, finite-size charge corrections, 22 runs: 2 to 4 s each on 4 vCPUs, summing to 55 s.", "Its runs, timed or not, include those on the perfect crystal, and the semilocal search for the defect's structures."]}}